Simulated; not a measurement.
{"formula": "H2BOF3", "space_group": "P2_1/c", "property": "band gap", "method": {"name": "HSE06, without phonons or spin–orbit coupling, but for the values that name the coupling", "program": "dft", "known_error": "In our tests on crystals of molecules or rare-gas atoms, HSE06's gap was 2 to 4.6 eV narrower than our G₀W₀'s and 3.8 narrower than one measured band gap, though 0.3 above one edge of absorption."}, "values": {"band_gap_eV": 10.39, "gap_type": "direct", "valence_top_at": "Γ", "conduction_bottom_at": "Γ", "least_direct_gap_eV": 10.39, "band_gap_with_spin_orbit_eV": 10.39}, "structure": {"cell": {"a": 4.602, "b": 7.688, "c": 8.165, "beta": 116.65}, "sites": [["H", "4e", 0.0009, 0.1535, 0.3238], ["H", "4e", 0.3245, 0.5393, 0.2668], ["B", "4e", 0.3906, 0.7031, 0.8762], ["O", "4e", 0.199, 0.632, 0.2899], ["F", "4e", 0.2151, 0.611, 0.9454], ["F", "4e", 0.311, 0.24, 0.9905], ["F", "4e", 0.4248, 0.608, 0.7401]], "relaxed_in": "r²SCAN+rVV10", "starting_structure": "a calculated one from the Materials Project"}, "ground_state": {"method": "r²SCAN+rVV10", "program": "dft", "energy_above_hull_meV_per_atom": 0, "band_gap_eV": 8.85, "magnetic_order": "none"}, "notes_on_the_results": {"notes": ["Spin–orbit coupling doesn't change the gap in r²SCAN on this structure, and so is taken not to change HSE06's."]}, "run_times": {"this_property": ["HSE06 single point with band energies (28 atoms, 24 k-points, bands at 4 k-points): 16 s on 16 vCPUs (AMD EPYC).", "r²SCAN single point (28 atoms, 45 k-points): 11 s on 4 vCPUs (AMD EPYC).", "r²SCAN single point (28 atoms, 160 k-points): 8 s on 16 vCPUs (AMD EPYC).", "r²SCAN single point with band energies (28 atoms, 45 k-points, bands at 103 k-points): 9 s on 16 vCPUs (AMD EPYC).", "r²SCAN single point with band energies (28 atoms, 45 k-points, bands at 5 k-points): 10 s on 4 vCPUs (AMD EPYC).", "r²SCAN+SOC single point with band energies (28 atoms, 45 k-points, with a search for the band edges over many further k-points): 13 s on 16 vCPUs (AMD EPYC).", "Together these used 14 vCPU-minutes.", "Of these, the runs added for a study of the band edges with spin–orbit coupling (methods run: r²SCAN, r²SCAN+SOC) used 9.4 vCPU-minutes.", "A calculation may also rest on runs that weren't added for it."]}}